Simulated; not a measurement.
{"formula": "La2Ti2O7", "space_group": "P2_1", "property": "the band gap in the modified Becke–Johnson potential, a semilocal stand-in for a hybrid", "method": {"name": "the mBJ potential, starting from the crystal as relaxed in r²SCAN", "program": "VASP 6.6.1", "in_general": "Tran and Blaha's potential (2009) is made for gaps. It is self-consistent on the ground state's structure and magnetic order, without spin–orbit coupling. In our tests against measured gaps, it erred by 0.2 eV without bias for 29 common s–p semiconductors, where r²SCAN was 0.55 too low. mBJ averaged 0.7 too low for wide-gap insulators, 0.4 for empty d shells and 1.3 for copper(I). Open d shells can be far off. VASP gives the potential and its levels, and our own scripts find the band edges."}, "structure": {"cell": {"a": 7.784, "b": 5.564, "c": 13.078, "beta": 98.57}, "sites": [["La", "2a", 0.1474, 0, 0.0819], ["La", "2a", 0.2267, 0.5906, 0.4026], ["La", "2a", 0.2792, 0.0963, 0.6148], ["La", "2a", 0.3505, 0.5429, 0.8894], ["Ti", "2a", 0.0318, 0.5845, 0.6193], ["Ti", "2a", 0.0775, 0.0533, 0.8225], ["Ti", "2a", 0.4168, 0.5491, 0.1741], ["Ti", "2a", 0.4726, 0.0858, 0.379], ["O", "2a", 0.0334, 0.3308, 0.5178], ["O", "2a", 0.0297, 0.8959, 0.686], ["O", "2a", 0.0864, 0.7929, 0.9076], ["O", "2a", 0.1033, 0.3861, 0.7266], ["O", "2a", 0.1216, 0.2734, 0.9303], ["O", "2a", 0.1741, 0.6319, 0.1952], ["O", "2a", 0.2233, 0.0508, 0.3924], ["O", "2a", 0.2733, 0.6612, 0.5932], ["O", "2a", 0.3274, 0.0217, 0.8084], ["O", "2a", 0.3834, 0.2782, 0.1028], ["O", "2a", 0.4033, 0.7633, 0.0611], ["O", "2a", 0.4381, 0.4001, 0.3154], ["O", "2a", 0.476, 0.3302, 0.5197], ["O", "2a", 0.4897, 0.8919, 0.2704]], "relaxed_in": "r²SCAN", "starting_structure": "a measured one from the Crystallography Open Database"}, "values": {"band_gap_in_mBJ_in_eV": null, "excess_of_the_least_direct_gap_over_the_band_gap_in_mBJ_in_eV": null}, "notes_on_the_results": {"notes": ["Band gap in mBJ, by VASP, on the structure that r²SCAN gave: not settled, since the electrons did not reach self-consistency. VASP's last run ended with a residual of 8.6 in the density, where under 0.02 is needed."]}, "run_times": {"this_calculation": ["VASP, mBJ ground state and band-edge search, with its SCF unconverged, 2 runs (44 atoms, 18 k-points): 50 min to 2.1 h each on 16 vCPUs (AMD EPYC)."]}}